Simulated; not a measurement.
{"formula": "NiV3O8", "space_group": "P1", "property": "phonon spectrum", "method": {"name": "harmonic phonons by finite displacements in r²SCAN+U", "program": "The DFT code for the forces and phonopy 4.13 for the dynamical matrices, with our own scripts for the force constants, their interpolation and the sums", "known_error": "In our tests of r²SCAN on magnetic insulators, mostly with a U, the highest optical frequency at Γ, without any longitudinal shift, was typically 1% from the measured one and at worst 35% (17 crystals), and the entropy, which lacks the spins' part, up to 22% too low (4). Those tests had phonopy's usual interpolation, and not this one, which hasn't been tested against measurement. It's least sure for the softest sound waves, which it can make too stiff or too soft, and so for the displacements, above all in layers, chains or molecules."}, "notes": ["The force constants are from frozen waves at 8 distinct wavevectors, on a superlattice that is at least 7 Å across.", "The LO–TO splitting is from Born charges and ε∞ found by perturbation theory with PBEsol+U, on the crystal as relaxed in PBEsol+U, with a U of 6.2 eV on Ni and 2.4 eV on V, so the longitudinal modes and the highest frequency are less sure than the rest.", "The optical frequencies at Γ are without the shift of the longitudinal modes.", "On a superlattice under 10 Å across the displacements may be off by 5% or more, since it has few of the long waves on which they rest.", "The sums over the modes are given whether or not the crystal survives to each temperature, and leave out anharmonicity, thermal expansion and the spins' part.", "An instability between the calculated wavevectors could be missed, as could a weak one to a uniform strain.", "The Debye temperature is that of a Debye spectrum with the same mean frequency, and can lie far from the usual one, which rests on the sound waves.", "Wavevectors q are in the reciprocal axes of the conventional cell.", "The remaining notes are on the crystal's structure and ground state.", "In our tests on oxides, the gap in r²SCAN with a U missed measured ones by 0.5 eV on average, and was about as often too wide as too narrow.", "r²SCAN+U can choose the wrong magnetic order, or give one to a crystal that really has none."], "caution": "The crystal's structure or ground state is in some doubt; see the notes after the results.", "structure": {"cell": {"a": 3.796, "b": 6.261, "c": 6.298, "alpha": 74.3, "beta": 89.87, "gamma": 72.44}, "sites": [["Ni", "1a", 0, 0, 0], ["V", "1a", 0.5795, 0.828, 0.396], ["V", "1a", 0.7534, 0.6079, 0.9815], ["V", "1a", 0.8797, 0.2129, 0.4138], ["O", "1a", 0.0441, 0.9005, 0.3517], ["O", "1a", 0.1702, 0.6491, 0.9855], ["O", "1a", 0.4182, 0.1525, 0.3794], ["O", "1a", 0.5441, 0.9052, 0.0588], ["O", "1a", 0.6432, 0.7034, 0.6805], ["O", "1a", 0.7376, 0.5183, 0.3314], ["O", "1a", 0.8484, 0.3159, 0.0434], ["O", "1a", 0.9219, 0.142, 0.6801]], "relaxed_in": "r²SCAN+U (U = 2.4 eV on Ni and 1 eV on V)", "starting_structure": "a calculated one from the Alexandria database"}, "values": {"has_imaginary_modes": false, "highest_frequency_cm-1": 1042, "optical_frequencies_at_gamma_cm-1": [100, 153, 174, 183, 189, 204, 229, 247, 255, 269, 275, 289, 301, 306, 334, 345, 368, 381, 394, 422, 437, 449, 477, 487, 505, 537, 565, 627, 731, 748, 756, 863, 1003], "highest_longitudinal_frequency_at_gamma_cm-1": 1042, "frequencies_at_zone_boundary_cm-1": {"q = (0, 0, 1/2)": [67, 74, 106, 127, 152, 162, 174, 184, 203, 225, 238, 260, 272, 286, 295, 307, 324, 337, 351, 360, 385, 427, 436, 445, 465, 492, 499, 536, 553, 573, 627, 733, 747, 808, 889, 1040], "q = (0, 1/2, 0)": [77, 101, 106, 128, 172, 178, 197, 204, 219, 226, 240, 257, 261, 267, 286, 291, 307, 322, 344, 357, 361, 400, 431, 440, 451, 487, 500, 506, 566, 607, 627, 731, 756, 793, 889, 1004], "q = (0, 1/2, 1/2)": [82, 103, 125, 130, 150, 160, 169, 201, 212, 232, 239, 252, 264, 279, 292, 311, 317, 331, 349, 350, 364, 410, 431, 441, 445, 478, 505, 524, 564, 605, 628, 704, 746, 790, 895, 1020], "q = (1/2, 1/2, 1/2)": [87, 134, 147, 161, 176, 181, 189, 205, 240, 247, 255, 274, 279, 283, 312, 328, 344, 349, 368, 381, 387, 400, 423, 432, 447, 464, 498, 541, 611, 625, 646, 735, 773, 839, 932, 1013], "q = (1/2, 0, 1/2)": [90, 140, 142, 162, 166, 178, 189, 200, 237, 247, 254, 272, 280, 300, 319, 330, 338, 355, 370, 376, 385, 398, 412, 428, 452, 465, 503, 535, 609, 635, 647, 733, 772, 833, 932, 1011], "q = (1/2, 0, 0)": [118, 120, 151, 154, 167, 187, 195, 210, 225, 237, 252, 275, 279, 290, 314, 332, 344, 354, 362, 371, 386, 402, 409, 420, 451, 471, 486, 534, 605, 630, 667, 739, 760, 841, 925, 1000], "q = (1/2, 1/2, 0)": [122, 134, 146, 161, 165, 189, 203, 207, 219, 232, 252, 268, 285, 289, 317, 323, 341, 360, 365, 378, 385, 397, 412, 423, 448, 474, 482, 541, 613, 622, 649, 743, 758, 856, 928, 999]}, "dispersion_cm-1": {"(ζ, 0, 0)": {"ζ = 0": [0, 0, 0, 121, 156, 175, 186, 189, 205, 229, 255, 263, 269, 276, 291, 301, 309, 337, 350, 368, 384, 394, 423, 447, 477, 486, 503, 520, 549, 614, 631, 747, 756, 812, 870, 1003], "ζ = 1/4*": [80, 87, 151, 155, 167, 176, 192, 205, 218, 234, 243, 266, 281, 287, 299, 316, 330, 335, 358, 370, 380, 410, 413, 427, 446, 480, 493, 529, 593, 608, 656, 741, 760, 832, 891, 1001], "ζ = 1/2": [118, 120, 151, 154, 167, 187, 195, 210, 225, 237, 252, 275, 279, 290, 314, 332, 344, 354, 362, 371, 386, 402, 409, 420, 451, 471, 486, 534, 605, 630, 667, 739, 760, 841, 925, 1000]}, "(0, ζ, 0)": {"ζ = 0": [0, 0, 0, 101, 153, 175, 183, 189, 204, 246, 255, 266, 272, 275, 295, 302, 313, 335, 348, 371, 389, 403, 431, 438, 449, 477, 498, 511, 565, 596, 627, 732, 753, 793, 888, 1006], "ζ = 1/4*": [52, 59, 102, 108, 153, 179, 192, 194, 201, 245, 250, 260, 269, 275, 289, 297, 307, 332, 343, 362, 377, 405, 424, 438, 451, 486, 499, 510, 565, 601, 627, 732, 755, 793, 889, 1005], "ζ = 1/2": [77, 101, 106, 128, 172, 178, 197, 204, 219, 226, 240, 257, 261, 267, 286, 291, 307, 322, 344, 357, 361, 400, 431, 440, 451, 487, 500, 506, 566, 607, 627, 731, 756, 793, 889, 1004]}, "(0, 0, ζ)": {"ζ = 0": [0, 0, 0, 101, 156, 175, 184, 192, 205, 236, 252, 263, 275, 281, 300, 306, 319, 343, 357, 381, 393, 416, 434, 442, 477, 486, 505, 512, 544, 569, 627, 736, 750, 845, 870, 1042], "ζ = 1/4*": [45, 49, 97, 113, 142, 165, 176, 186, 203, 232, 250, 264, 273, 286, 295, 308, 324, 335, 352, 370, 390, 422, 434, 443, 473, 486, 499, 527, 549, 571, 627, 735, 749, 823, 883, 1041], "ζ = 1/2": [67, 74, 106, 127, 152, 162, 174, 184, 203, 225, 238, 260, 272, 286, 295, 307, 324, 337, 351, 360, 385, 427, 436, 445, 465, 492, 499, 536, 553, 573, 627, 733, 747, 808, 889, 1040]}}, "density_of_states": {"bin_width_cm-1": 100, "percent_of_modes": [2, 17, 21, 19, 15, 6, 6, 6, 4, 1, 3]}, "mean_frequency_cm-1": 401, "mean_frequency_by_element_cm-1": {"Ni": 230, "V": 337, "O": 446}, "debye_temperature_of_the_mean_frequency_K": 768, "widest_gap_cm-1": 67, "branch_groups": [{"branches": 31, "range_cm-1": [0, 668], "kinetic_energy_percent": {"O": 64, "V": 27}}, {"branches": 4, "range_cm-1": [701, 932], "kinetic_energy_percent": {"O": 86, "V": 14}}, {"branches": 1, "range_cm-1": [999, 1042], "kinetic_energy_percent": {"O": 79, "V": 21}}], "zero_point_energy_meV_per_atom": 74.5, "vibrational_free_energy_meV_per_atom": {"50 K": 74, "100 K": 73, "200 K": 66, "298 K": 53, "600 K": -25, "1000 K": -181}, "vibrational_entropy_J_per_K_mol_atoms": {"50 K": 0.6, "100 K": 3.3, "200 K": 10.3, "298 K": 16.8, "600 K": 31.3, "1000 K": 43.3}, "isochoric_heat_capacity_J_per_K_mol_atoms": {"50 K": 1.7, "100 K": 6.5, "200 K": 14.1, "298 K": 18.2, "600 K": 22.7, "1000 K": 24.1}, "isochoric_specific_heat_at_298_K_J_per_g_K": 0.643, "mean_on_site_force_constant_N_per_m": {"Ni": 214, "V": 476, "O": 238}, "rms_displacement_along_one_axis_at_298_K_Å": {"Ni": 0.067, "V": 0.066, "O": 0.083}, "rms_displacement_along_one_axis_at_0_K_Å": {"Ni": 0.039, "V": 0.038, "O": 0.057}, "rms_displacement_by_axis_at_298_K_Å": {"Ni": {"a": 0.064, "b": 0.068, "c": 0.067}, "V": {"a": 0.07, "b": 0.063, "c": 0.066}, "O": {"a": 0.085, "b": 0.082, "c": 0.083}}}, "ground_state": {"method": "r²SCAN+U", "program": "dft", "energy_above_hull_meV_per_atom": 51, "magnetic_order": "ferromagnetic", "kind_of_order_is_decided_in_this_method": false}, "notes_on_the_results": {"notes": ["For the interpolation, each force constant, apart from the dipoles' part, which is summed by Ewald's method, is shared among its pair's periodic images, with weights that fall as the seventh power of their distance, and the shares are then adjusted to meet Born and Huang's conditions of rotational invariance and zero stress. That leaves the modes at the superlattice's own wavevectors as they were calculated.", "The zone's boundary is listed only where a wave doubles the cell. The softest mode there has 65% of its kinetic energy on V and 26% on O, and moves the atoms mostly along a. V moves furthest.", "The forces are those of its calculated ferromagnetic order at 0 K.", "The dispersion's lines are in the reciprocal axes of the conventional cell, and run from Γ up to the wave that doubles the primitive cell. A point with * is interpolated, which is least sure for the lowest branches, and can make a real mode imaginary, or an imaginary one real. At ζ = 0 the longitudinal modes have their shift for that direction. On a superlattice under 10 Å across, a low mode with * can be off by half or more, as one was in our test of HfVGe.", "The remaining notes are on the crystal's structure and ground state.", "The crystal's relaxation began in space group Cm with 12 atoms in the primitive cell, and didn't keep that symmetry.", "The magnetic order is undecided, since the lowest states are too close to rank with confidence."]}, "run_times": {"this_property": ["r²SCAN+U single point, 325 runs (spin-polarised): from 96 s (24 atoms, 288 k-points) to 12 min (48 atoms, 144 k-points) on 16 vCPUs, summing to 24 h.", "PBEsol+U single point, 5 runs (spin-polarised): from 17 s (24 atoms, 40 k-points) to 63 s (24 atoms, 144 k-points) on 16 vCPUs, summing to 3.0 min.", "PBEsol+U single point, 2 runs (24 atoms, 18 k-points, spin-polarised, light settings): 19 to 23 s each on 4 vCPUs (AMD EPYC).", "PBEsol+U search for the lowest filling of the orbitals, 2 runs (24 atoms, 12 k-points, spin-polarised, light settings): 28 to 98 s each on 4 vCPUs (AMD EPYC).", "PBEsol+U relaxation (24 atoms, 80 k-points, spin-polarised, 7 steps): 1.8 min on 16 vCPUs (Intel Xeon).", "PBEsol+U single point with band energies, 2 runs (12 atoms, 300 k-points, spin-polarised): 25 s (bands at 82 k-points) and 49 s (bands at 492 k-points) on 16 vCPUs (AMD EPYC).", "PBEsol+U DFPT permittivity and Born charges with their ground state (12 atoms, 160 k-points, 192-point k-mesh for the field's response in a reduced basis, 576-point k-mesh for the sum of the electric susceptibility, spin-polarised): 8.7 min on 16 vCPUs (AMD EPYC).", "phonopy, phonon spectrum and thermal properties from given force constants (12 atoms): 16 s on 4 vCPUs (Intel Xeon).", "phonopy, phonon spectrum and thermal properties from given force constants (12 atoms): 34 s on 1 vCPU (Intel Xeon).", "phonopy, phonon density of states from given force constants (12 atoms): 15 s on 1 vCPU (Intel Xeon).", "phonopy, phonon dispersion from given force constants (12 atoms): 1 s on 1 vCPU (Intel Xeon).", "Together these used 387 vCPU-hours."]}}